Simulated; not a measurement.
{"formula": "Co4Ga3Ge", "space_group": "R3", "property": "relaxed structure and formation energy", "method": {"name": "r²SCAN", "program": "dft", "known_error": "On magnetic metals in our tests, it missed measured formation enthalpies by 0.08 eV per atom and volumes by 2% on average. Its competing phases and elements may have used one too. Put on one zero, their energies agreed within 0.13 meV per atom in nine of ten, but about one magnetic run in fifty ended in another state."}, "notes": ["A learned potential took the relaxation's first steps, and DFT finished it. No distortion of lower symmetry was looked for, except any that an order of spins or orbitals brings, so the crystal may be unstable against one.", "The hull is built from a list of measured and predicted phases of these elements, in the same method. Most of those were relaxed by a learned potential and then loosely by DFT, which in a few left the potential's cell as it was.", "In our tests the cohesive energies of 22 transition metals missed by 0.4 eV per atom on average, and a compound carries its elements' errors in proportion.", "The states at the Fermi level are averaged over about 0.1 eV.", "A label such as Co1 counts that element's sites, in the structure's order.", "The formation energy is relative to ferromagnetic fcc Co (lower in r²SCAN than its usual form), α-Ga and diamond Ge.", "Our list of phases has no other structure of this formula, so none was compared.", "The relaxed crystal is itself among the listed phases, one from the Materials Project.", "r²SCAN puts the magnetic metals Cr, Fe and Co too low in energy beside many of their compounds, so one that has been made can seem unstable, most of all where that element is among its competing phases. In our tests, the formation energies of CoSb, Co₂P, Zr₂Co, HfCo₂, FeGe, FeSi and Cr₃Si lay about 0.1 to 0.2 eV per atom above measured ones, but those of Pt's alloys with Cr or Fe (CrPt₃, FePt, FePt₃ and Fe₃Pt) lay about as far below.", "r²SCAN can give a metal moments that are too large, or that the real one lacks, and can choose the wrong order."], "values": {"formation_energy_eV_per_atom": -0.117, "energy_above_hull_meV_per_atom": 50, "cohesive_energy_eV_per_atom": 4.03, "band_gap_eV": 0.0, "states_at_fermi_level_per_eV_per_atom": 0.77, "unenhanced_sommerfeld_coefficient_mJ_per_K2_per_mol_of_atoms": 1.81, "density_g_per_cm3": 8.82, "volume_Å3_per_atom": 12.18, "magnetic_order": "ferromagnetic", "kind_of_order_is_decided_in_this_method": true, "net_moment_μB_per_formula_unit": 3.17, "dimensions_of_bonding": 3, "is_polar": true, "nearest_neighbours_Å": {"Co–Ge": 2.33, "Co–Ga": 2.38}, "neighbours": {"Co1": "1 Ge at 2.33 Å, 6 Ga (3 at 2.44 and 3 at 2.56 Å) and 6 Co (3 at 2.78 and 3 at 2.86 Å)", "Co2": "5 Ga at 2.38 to 2.57 Å, 2 Ge at 2.39 and 2.56 Å and 6 Co (1 at 2.78, 2 at 2.80 and 3 at 2.86 Å)", "Ga": "7 Co at 2.38 to 2.57 Å, 4 Ga (2 at 2.81 and 2 at 2.84 Å) and 2 Ge at 2.86 and 2.88 Å", "Ge": "7 Co (1 at 2.33, 3 at 2.39 and 3 at 2.56 Å) and 6 Ga (3 at 2.86 and 3 at 2.88 Å)"}, "lowest_mixture_of_other_formulas": [{"formula": "CoGa", "space_group": "Pm-3m", "share_of_atoms": 0.75, "formation_energy_eV_per_atom": -0.189, "structure_is_from": "the Materials Project"}, {"formula": "CoGe", "space_group": "Pnma", "share_of_atoms": 0.25, "formation_energy_eV_per_atom": -0.104, "structure_is_by_analogy": true}], "energy_above_that_mixture_meV_per_atom": 50}, "structure": {"cell": {"a": 6.539, "c": 7.891}, "sites": [["Co", "3a", 0, 0, 0], ["Co", "9b", 0.0229, 0.263, 0.4865], ["Ga", "9b", 0.1082, 0.7076, 0.917], ["Ge", "3a", 0, 0, 0.705]], "relaxed_in": "r²SCAN", "before_relaxation": {"source": "a calculated one from the Materials Project", "space_group": "R3", "cell": {"a": 6.612, "c": 7.956}, "sites": [["Co", "3a", 0, 0, 0], ["Co", "9b", 0.0223, 0.2614, 0.4858], ["Ga", "9b", 0.1083, 0.7097, 0.9157], ["Ge", "3a", 0, 0, 0.7042]]}}, "run_times": {"relaxation_and_ground_state": ["r²SCAN single point, 6 runs: from 14 s (8 atoms, 432 k-points, light settings) to 54 s (16 atoms, 216 k-points, spin-polarised, light settings) on 4 vCPUs, summing to 3.0 min.", "r²SCAN single point (16 atoms, 512 k-points, spin-polarised): 88 s on 16 vCPUs (Intel Xeon).", "r²SCAN relaxation, 2 runs (spin-polarised, 6 steps): 56 s (8 atoms, 432 k-points) and 1.9 min (16 atoms, 6×6×6 k-mesh) on 4 vCPUs (Intel Xeon 6975P-C).", "r²SCAN relaxation (16 atoms, 192 k-points, spin-polarised, 6 steps): 66 s on 16 vCPUs (Intel Xeon).", "r²SCAN single point, 4 runs (spin-polarised, light settings): from 29 s (8 atoms, 432 k-points) to 2.4 min (16 atoms, 216 k-points) on one H100 GPU, summing to 6.5 min.", "r²SCAN single point (8 atoms, 432 k-points, spin-polarised, light settings): 5.0 min on 4 vCPUs (Intel Xeon).", "r²SCAN single point (16 atoms, 216 k-points, spin-polarised, light settings): 4.6 min on 16 vCPUs (AMD EPYC).", "r²SCAN single point, with its SCF unconverged, 2 runs (16 atoms, spin-polarised, light settings): 8.8 min (216 k-points) and 9.2 min (6×6×6 k-mesh) on 4 vCPUs (AMD EPYC 9R45).", "r²SCAN single point with band energies (8 atoms, 1,024 k-points, bands at 342 k-points, spin-polarised): 1.9 min on 4 vCPUs (Intel Xeon 6975P-C).", "Together these used 3.9 vCPU-hours and 6.5 min of an H100."]}}